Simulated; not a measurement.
{"material": "ZrO2 with N on 3.12% of the anion sites and compensating vacancies on 1.56% of the O sites, as a (001) film at +2% biaxial strain", "wanted": "its permittivity, stiffness and piezoelectric constants", "series": ["Fluorite oxides with 2 N on anion sites and 1 anion vacancy, in a cell of 32 formula units, as a (001) film at +2% strain: the host changes", "ZrO2 with 2 N on anion sites and 1 anion vacancy, in a cell of 32 formula units, as a (001) film: the strain changes"], "method": "Plane-wave PAW DFT in our DFT code, at 0 K, in a neutral periodic cell of 32 formula units, Zr32O61N2, with a smooth cutoff centred at 570 eV (510 in HSE06). Structures were searched with the learned potential PET-MAD, and relaxed on the forces of r²SCAN+rVV10. Vacancies and guest anions are on the lowest sites that a search of each stress-free phase found. The search for the tetragonal phase leans against forms in which Hf and Zr lose their eighth bond, so such a form can lie lower. The film is a bulk cell with no surfaces, whose plane is held at this strain from the same composition's stress-free polar phase (positive is tensile). It can stretch and shear out of that plane. The other phases are clamped to that plane, each in the lowest of the orientations that fit it best. One that wasn't found may last in an orientation that fits less well. Values in r²SCAN, PBEsol and LDA are each relaxed again in that functional, on its own lattice. Gaps are between the last filled and the first empty level on four k-points that include Γ, after a search for lower electronic states, and HSE06's are on the r²SCAN+rVV10 structures. Optical permittivities and Born charges are by perturbation theory, on k-points that our DFT code refines. The ions' harmonic response, the stiffness and the Berry phases are by finite differences on the k-point (¼, ¼, ¼).", "definitions": "Permittivities are relative and at fixed strain, stiffnesses are at fixed field, and piezoelectric constants are the proper ones. All are those of one domain, with no part from moving walls, hopping defects or a change of phase. Axes 1, 2 and 3 are x, y and z, which lie along or near each cell's a, b and c. In the polar phase a is the long axis, and c points along the polarisation as counted from the fluorite structure. The tetragonal phase has a cell like the fluorite's, and its fourfold axis is that of its largest shift, which is usually a. d33f is along the normal of the film, with the plane across it clamped. A mean is a third of the trace. Stiffnesses are the slopes of the stress in the strained state, and C13 is that of σ3. The effective polar frequency is that at which one vibration with all the Born charges' strength would give the ions' part of the permittivity. The shifts are means along axis 3, for a field or a strain along it, and linearity is tested only there. Coordinations are Hoppe's effective ones.", "known_errors": ["Mean errors of r²SCAN+rVV10 against measurements at room temperature, with marks that were set beforehand: monoclinic and polar fluorites' static permittivity, 17% on 4 values (mark 25%); bulk yttria-stabilised zirconia's static permittivity, 21% on 4 values (mark 20%) and 44% on 1 change with doping, which misses; doped tetragonal and cubic films' static permittivity, 41% on 6 values (mark 25%), which misses; yttria-stabilised zirconia's optical permittivity, 9% on 1 value (mark 10%).", "For HfO2 and its alloys alone, the sizes were off by these amounts: static permittivity −31 to +145% (8 values).", "For ZrO2 and its alloys alone, the sizes were off by these amounts: static permittivity −11 to +27% (6 values); optical permittivity +9% (1 value).", "Laboratories differ by up to about half on these permittivities. Stiffnesses, piezoelectric constants, strained films and uncompensated vacancies weren't checked against measurements.", "Against denser k-meshes, in one or two doped cells, the semilocal permittivities, stiffnesses and e33 moved by 0.2% at most, and the shears' e by under 2%, but the one k-point splits tetragonal HfO2's two equal principal values by up to 6%.", "In 16 polar cells VASP, along our DFT code's patterns of shifts, differed on average by 2.9% in the ions' part of ε33, 3.7% in e33 and 0.6% in C33.", "In 3 doped hafnias, the standard deviation between two or three quasi-random arrangements was 0 to 2% in the monoclinic phase's mean static permittivity, 1 to 5% in the polar one's, 18 to 39% in the tetragonal one's and 7 to 43% in e33.", "In 5 doped zirconias, the standard deviation between two or three quasi-random arrangements was 0 to 1% in the monoclinic phase's mean static permittivity, 1 to 10% in the polar one's, 2 to 7% in the tetragonal one's and 3 to 32% in e33."], "doubts": ["Some of these results are doubtful; see the notes after them."], "phases": {"polar orthorhombic (Pca2₁)": {"mean_static_permittivity": {"r²SCAN+rVV10": 27.3, "r²SCAN": 28.3, "PBEsol": 28.7, "LDA": 26.5}, "static_permittivity_normal_to_the_film": {"r²SCAN+rVV10": 29.0, "r²SCAN": 30.1, "PBEsol": 29.8, "LDA": 27.4}, "static_permittivity_11_22_33": {"r²SCAN+rVV10": [22.8, 30.0, 29.0], "r²SCAN": [23.1, 31.6, 30.1], "PBEsol": [24.3, 32.1, 29.8], "LDA": [22.9, 29.1, 27.4]}, "mean_optical_permittivity": {"r²SCAN+rVV10": 5.13, "r²SCAN": 5.1, "PBEsol": 5.6, "LDA": 5.59}, "e33_C_per_m2": {"r²SCAN+rVV10": -1.87, "r²SCAN": -1.77, "PBEsol": -1.81, "LDA": -1.94}, "e31_C_per_m2": {"r²SCAN+rVV10": -2.6, "r²SCAN": -3.01, "PBEsol": -2.48, "LDA": -1.86}, "e32_C_per_m2": {"r²SCAN+rVV10": -1.93, "r²SCAN": -2.0, "PBEsol": -1.84, "LDA": -1.66}, "e15_C_per_m2": {"r²SCAN+rVV10": -0.46, "r²SCAN": -0.55, "PBEsol": -0.48, "LDA": -0.36}, "e24_C_per_m2": {"r²SCAN+rVV10": 0.56, "r²SCAN": 0.53, "PBEsol": 0.59, "LDA": 0.6}, "d33f_pm_per_V": {"r²SCAN+rVV10": -5.29, "r²SCAN": -4.98, "PBEsol": -5.31, "LDA": -5.51}, "C11_C22_C33_GPa": {"r²SCAN+rVV10": [269, 359, 355], "r²SCAN": [233, 354, 356], "PBEsol": [267, 347, 341], "LDA": [319, 368, 352]}, "C23_C13_C12_GPa": {"r²SCAN+rVV10": [112, 79, 83], "r²SCAN": [110, 68, 68], "PBEsol": [111, 82, 86], "LDA": [120, 102, 111]}, "C44_C55_C66_GPa": {"r²SCAN+rVV10": [78, 68, 95], "r²SCAN": [76, 59, 88], "PBEsol": [74, 65, 91], "LDA": [79, 76, 102]}, "gap_eV": {"r²SCAN+rVV10": 3.48, "r²SCAN": 3.55, "PBEsol": 3.13, "LDA": 3.08, "HSE06": 4.44}, "lattice_constants_A": {"r²SCAN+rVV10": [5.372, 5.166, 5.043], "r²SCAN": [5.387, 5.176, 5.059], "PBEsol": [5.357, 5.155, 5.027], "LDA": [5.312, 5.12, 4.984]}, "what_explains_them_in_r²SCAN+rVV10": {"angles_deg": [89.9, 90.2, 90.0], "volume_per_cation_site_A3": 34.98, "density_g_per_cm3": 5.819, "by_element": {"Zr": {"coordination": 6.5, "bond_A": 2.158, "bader_charge_e": 2.67, "mean_born_charge_e": 5.32, "shift_against_O_pm_per_MV_per_cm": 1.03, "shift_against_O_pm_per_percent_of_strain": -1.35}, "O": {"coordination": 3.3, "bond_A": 2.158, "bader_charge_e": -1.35, "mean_born_charge_e": -2.69}, "N": {"coordination": 3.8, "bond_A": 2.149, "bader_charge_e": -1.68, "mean_born_charge_e": -3.17, "shift_against_O_pm_per_MV_per_cm": 0.47, "shift_against_O_pm_per_percent_of_strain": -0.98}}, "mean_stress_in_the_plane_GPa": 8.1, "anions'_mean_polar_shift_A": 0.252, "vacancies'_and_guest_anions'_sites": [{"what": "N", "bonded_sites": ["Zr", "Zr", "Zr", "Zr"], "nearest_vacancy_A": 4.3}, {"what": "N", "bonded_sites": ["Zr", "Zr", "Zr", "Zr"], "nearest_vacancy_A": 2.6}, {"what": "anion vacancy", "bonded_sites": ["Zr", "Zr", "Zr"]}], "effective_polar_frequency_per_cm": 287, "ions'_part_of_the_permittivity_33": {"linear": 24.0, "between fields of ±1 MV/cm": 24.0}, "with_the_ions_clamped": {"e33_C_per_m2": 0.58, "C33_GPa": 407}, "ions'_part_of_e33_C_per_m2": {"linear": -2.45, "between strains of ±0.5%": -2.46}}}, "tetragonal (P4₂/nmc)": {"orientation": "It has its fourfold axis in the film's plane.", "mean_static_permittivity": {"r²SCAN+rVV10": 19.1, "r²SCAN": 19.3, "PBEsol": 19.6, "LDA": 18.7}, "static_permittivity_normal_to_the_film": {"r²SCAN+rVV10": 20.8, "r²SCAN": 21.1, "PBEsol": 21.4, "LDA": 20.2}, "static_permittivity's_principal_values": {"r²SCAN+rVV10": [15.2, 20.6, 21.4], "r²SCAN": [15.2, 20.8, 21.8], "PBEsol": [15.8, 21.0, 21.9], "LDA": [15.4, 20.0, 20.7]}, "mean_optical_permittivity": {"r²SCAN+rVV10": 4.91, "r²SCAN": 4.88, "PBEsol": 5.32, "LDA": 5.33}, "gap_eV": {"r²SCAN+rVV10": 3.72, "r²SCAN": 3.75, "PBEsol": 3.32, "LDA": 3.28, "HSE06": 4.62}, "lattice_constants_A": {"r²SCAN+rVV10": [5.372, 5.166, 5.146], "r²SCAN": [5.387, 5.176, 5.165], "PBEsol": [5.357, 5.155, 5.144], "LDA": [5.312, 5.12, 5.099]}, "share_of_Hf_and_Zr_with_eight_bonds_of_those_that_vacancies_allow": {"r²SCAN+rVV10": 0.0, "r²SCAN": 0.0, "PBEsol": 0.0, "LDA": 0.0}, "what_explains_them_in_r²SCAN+rVV10": {"angles_deg": [90.0, 98.7, 90.0], "volume_per_cation_site_A3": 35.29, "density_g_per_cm3": 5.769, "by_element": {"Zr": {"coordination": 6.4, "bond_A": 2.135, "bader_charge_e": 2.67, "mean_born_charge_e": 5.2, "shift_against_O_pm_per_MV_per_cm": 0.61}, "O": {"coordination": 3.3, "bond_A": 2.137, "bader_charge_e": -1.34, "mean_born_charge_e": -2.62}, "N": {"coordination": 3.5, "bond_A": 2.124, "bader_charge_e": -1.71, "mean_born_charge_e": -3.2, "shift_against_O_pm_per_MV_per_cm": 0.06}}, "mean_stress_in_the_plane_GPa": 0.5, "anions'_mean_tetragonal_shift_along_a_b_c_A": [0.38, 0.0, 0.01], "vacancies'_and_guest_anions'_sites": [{"what": "N", "bonded_sites": ["Zr", "Zr", "Zr"], "nearest_vacancy_A": 2.7}, {"what": "anion vacancy", "bonded_sites": ["Zr", "Zr", "Zr"]}, {"what": "N", "bonded_sites": ["Zr", "Zr", "Zr"], "nearest_vacancy_A": 2.7}], "effective_polar_frequency_per_cm": 352, "ions'_part_of_the_permittivity_33": {"linear": 15.8, "between fields of ±1 MV/cm": 15.8}}}, "monoclinic (P2₁/c)": {"orientation": "It has its long axis (when stress-free) in the film's plane and its twofold axis in the film's plane.", "mean_static_permittivity": {"r²SCAN+rVV10": 19.6, "r²SCAN": 20.1, "PBEsol": 20.5, "LDA": 19.3}, "static_permittivity_normal_to_the_film": {"r²SCAN+rVV10": 21.7, "r²SCAN": 22.1, "PBEsol": 22.7, "LDA": 21.4}, "static_permittivity's_principal_values": {"r²SCAN+rVV10": [16.9, 20.3, 21.7], "r²SCAN": [17.3, 20.9, 22.2], "PBEsol": [17.7, 21.2, 22.7], "LDA": [16.7, 19.9, 21.4]}, "mean_optical_permittivity": {"r²SCAN+rVV10": 4.94, "r²SCAN": 4.92, "PBEsol": 5.38, "LDA": 5.37}, "gap_eV": {"r²SCAN+rVV10": 3.78, "r²SCAN": 3.82, "PBEsol": 3.39, "LDA": 3.37, "HSE06": 4.77}, "lattice_constants_A": {"r²SCAN+rVV10": [5.372, 5.166, 5.161], "r²SCAN": [5.387, 5.176, 5.174], "PBEsol": [5.357, 5.155, 5.153], "LDA": [5.312, 5.12, 5.116]}, "what_explains_them_in_r²SCAN+rVV10": {"angles_deg": [90.2, 99.6, 90.0], "volume_per_cation_site_A3": 35.3, "density_g_per_cm3": 5.767, "by_element": {"Zr": {"coordination": 6.6, "bond_A": 2.141, "bader_charge_e": 2.67, "mean_born_charge_e": 5.27, "shift_against_O_pm_per_MV_per_cm": 0.63}, "N": {"coordination": 3.8, "bond_A": 2.143, "bader_charge_e": -1.71, "mean_born_charge_e": -3.24, "shift_against_O_pm_per_MV_per_cm": 0.08}, "O": {"coordination": 3.4, "bond_A": 2.142, "bader_charge_e": -1.34, "mean_born_charge_e": -2.66}}, "mean_stress_in_the_plane_GPa": 0.0, "vacancies'_and_guest_anions'_sites": [{"what": "N", "bonded_sites": ["Zr", "Zr", "Zr", "Zr"], "nearest_vacancy_A": 4.1}, {"what": "N", "bonded_sites": ["Zr", "Zr", "Zr", "Zr"], "nearest_vacancy_A": 2.5}, {"what": "anion vacancy", "bonded_sites": ["Zr", "Zr", "Zr"]}], "effective_polar_frequency_per_cm": 351, "ions'_part_of_the_permittivity_33": {"linear": 16.6, "between fields of ±1 MV/cm": 16.6}}}}, "changes": {"from": "ZrO2 with N on 3.12% of the anion sites and compensating vacancies on 1.56% of the O sites, as a (001) film at 0% biaxial strain", "the polar phase's static permittivity normal to the film": {"r²SCAN+rVV10": 1.7, "r²SCAN": 2.0, "PBEsol": 1.8, "LDA": 1.0, "methods_agree_on_the_sign": "yes"}, "the polar phase's e33, in C/m²": {"r²SCAN+rVV10": -0.61, "r²SCAN": -0.67, "PBEsol": -0.62, "LDA": -0.55, "methods_agree_on_the_sign": "yes"}, "the polar phase's d33 with its plane clamped, in pm/V": {"r²SCAN+rVV10": -2.03, "r²SCAN": -2.16, "PBEsol": -2.12, "LDA": -1.92, "methods_agree_on_the_sign": "yes"}, "the tetragonal phase's static permittivity normal to the film, with its fourfold axis in the film's plane": {"r²SCAN+rVV10": -38.6, "r²SCAN": -46.5, "PBEsol": -43.1, "LDA": -31.9, "methods_agree_on_the_sign": "yes"}}, "r²SCAN+rVV10_structure_of_the_polar_phase": {"cell_A": [[10.743, 0.0, 0.0], [0.0, 10.331, 0.0], [-0.043, 0.022, 10.086]], "fractional_positions": {"Zr": "0.9867 0.9940 0.9986; 0.9713 0.9697 0.4853; 0.0152 0.7548 0.7504; 0.0123 0.7554 0.2492; 0.9826 0.4962 0.0061; 0.9883 0.4839 0.5035; 0.0112 0.2710 0.7662; 0.0168 0.2582 0.2509; 0.7668 0.9938 0.7502; 0.7659 0.9915 0.2486; 0.7355 0.7590 0.9996; 0.7353 0.7573 0.5015; 0.7633 0.4944 0.7488; 0.7671 0.4923 0.2541; 0.7343 0.2574 0.0022; 0.7357 0.2559 0.5022; 0.4848 0.9923 0.0008; 0.4841 0.9910 0.5006; 0.5137 0.7581 0.7517; 0.5157 0.7575 0.2488; 0.4842 0.4948 0.9968; 0.4894 0.4965 0.4983; 0.5153 0.2573 0.7506; 0.5178 0.2583 0.2494; 0.2624 0.9931 0.7516; 0.2628 0.9924 0.2519; 0.2346 0.7579 0.9984; 0.2337 0.7574 0.5000; 0.2594 0.4875 0.7424; 0.2652 0.4970 0.2474; 0.2376 0.2580 0.0006; 0.2509 0.2660 0.4934", "O": "0.8606 0.8619 0.8748; 0.8817 0.8520 0.6286; 0.8899 0.8602 0.1202; 0.9308 0.5933 0.8255; 0.8182 0.5890 0.5721; 0.9362 0.5861 0.3199; 0.8177 0.5951 0.0760; 0.8610 0.3627 0.8796; 0.8841 0.3560 0.6304; 0.8653 0.3560 0.3795; 0.8888 0.3595 0.1281; 0.9337 0.0942 0.8219; 0.8330 0.0962 0.5757; 0.9302 0.0961 0.3252; 0.8202 0.0945 0.0720; 0.6106 0.8918 0.8757; 0.6371 0.8943 0.6249; 0.6073 0.8903 0.3752; 0.6391 0.8899 0.1248; 0.6818 0.6584 0.8226; 0.5660 0.6587 0.5757; 0.6801 0.6537 0.3248; 0.5675 0.6579 0.0711; 0.6102 0.3905 0.8753; 0.6389 0.3903 0.6252; 0.6150 0.3901 0.3760; 0.6402 0.3907 0.1260; 0.6824 0.1581 0.8235; 0.5695 0.1548 0.5755; 0.6812 0.1555 0.3262; 0.5696 0.1556 0.0752; 0.3612 0.8604 0.8761; 0.3854 0.8594 0.6257; 0.3597 0.8617 0.3762; 0.3885 0.8609 0.1262; 0.4310 0.5930 0.8210; 0.3156 0.5898 0.5681; 0.4327 0.5957 0.3223; 0.3182 0.5943 0.0716; 0.3585 0.3584 0.8700; 0.3944 0.3619 0.6210; 0.3681 0.3646 0.3693; 0.3905 0.3595 0.1210; 0.4296 0.0947 0.8263; 0.3102 0.0958 0.5786; 0.4274 0.0992 0.3294; 0.3186 0.0955 0.0783; 0.1110 0.8883 0.8737; 0.1323 0.8950 0.6221; 0.1136 0.8872 0.3713; 0.1394 0.8921 0.1229; 0.1828 0.6563 0.8197; 0.0686 0.6537 0.5741; 0.1835 0.6587 0.3218; 0.0691 0.6579 0.0710; 0.1110 0.3967 0.8816; 0.1177 0.3937 0.3707; 0.1409 0.3894 0.1254; 0.1754 0.1541 0.8260; 0.1738 0.1508 0.3400; 0.0700 0.1575 0.0770", "N": "0.8622 0.8547 0.3730; 0.1323 0.3618 0.6240"}}, "notes_on_the_results": {"doubts": ["In every method the tetragonal cell has distorted with the cell's own period, and only 0% of the Hf and Zr that could have eight bonds keep them. That can halve its permittivity."]}, "run_times": ["one phase's search with PET-MAD, and its r²SCAN+rVV10 relaxations in our DFT code, 2 runs (95 atoms): 1,116 to 1,237 s each on 4 vCPUs (AMD EPYC).", "one phase's search with PET-MAD, and its r²SCAN+rVV10 relaxations in our DFT code, 4 runs (95 atoms): 667 to 2,315 s each on 8 vCPUs (AMD EPYC).", "one phase's r²SCAN+rVV10 relaxations in our DFT code as a clamped film, with starts and steps from PET-MAD, 3 runs (95 atoms): 183 to 390 s each on 8 vCPUs (AMD EPYC, Intel Xeon).", "r²SCAN+rVV10 relaxations and responses to fields and strains, for 3 phases, in our DFT code (95 atoms): 6,123 s on 16 vCPUs (Intel Xeon).", "the phases relaxed again in r²SCAN, in our DFT code, with steps from PET-MAD (95 atoms): 173 s on 8 vCPUs (Intel Xeon).", "r²SCAN relaxations and responses to fields and strains, for 3 phases, in our DFT code (95 atoms): 2,380 s on 16 vCPUs (Intel Xeon).", "the phases relaxed again in PBEsol, in our DFT code, with steps from PET-MAD (95 atoms): 295 s on 8 vCPUs (AMD EPYC).", "PBEsol relaxations and responses to fields and strains, for 3 phases, in our DFT code (95 atoms): 3,392 s on 16 vCPUs (Intel Xeon).", "the phases relaxed again in LDA, in our DFT code, with steps from PET-MAD (95 atoms): 158 s on 8 vCPUs (Intel Xeon).", "LDA relaxations and responses to fields and strains, for 3 phases, in our DFT code (95 atoms): 1,662 s on 16 vCPUs (Intel Xeon).", "HSE06 single points in our DFT code, with a search for lower electronic states (95 atoms): 25 s on one H100."]}